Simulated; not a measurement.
{"formula": "Na2InPuTe4", "space_group": "P2/m", "property": "band gap", "method": {"name": "HSE06, without phonons or spin–orbit coupling", "program": "dft", "known_error": "In our tests HSE06 left no gap in two magnets that are measured to have one of about 1 eV or more."}, "notes": ["The calculation keeps the crystal's symmetry, so it could miss a gap that needs orbitals or charges to order, or atoms to pair.", "The remaining notes are on the crystal's structure and ground state.", "A partly filled 5f shell has several states in r²SCAN, and a calculation can end in one that is up to 0.1 eV per atom above the lowest, with another gap and another ranking of the magnetic orders. In our tests, r²SCAN's volumes for metals with moments on plutonium ran from 6% too small to 10% too large.", "The ground state's moments on plutonium are the spins alone, without the orbital moments that spin–orbit coupling brings. The real moments on plutonium, and their order, may be quite different, and in many such metals they vanish.", "DFT can miss strong correlation in the 5f bands of plutonium, so the real states at the Fermi level may be quite different.", "r²SCAN+rVV10 can give a metal moments that are too large, or that the real one lacks, and can choose the wrong order."], "caution": "The crystal's structure or ground state is in some doubt; see the notes after the results.", "values": {"band_gap_eV": 0.0}, "structure": {"cell": {"a": 7.677, "b": 4.375, "c": 7.864, "beta": 109.05}, "sites": [["Na", "1a", 0, 0, 0], ["Na", "1e", 0.5, 0.5, 0], ["In", "1f", 0, 0.5, 0.5], ["Pu", "1g", 0.5, 0, 0.5], ["Te", "2m", 0.2302, 0, 0.727], ["Te", "2n", 0.2499, 0.5, 0.2598]], "relaxed_in": "r²SCAN+rVV10", "starting_structure": "a calculated one from the Alexandria database"}, "ground_state": {"method": "r²SCAN+rVV10", "program": "dft", "energy_above_hull_meV_per_atom": 43, "band_gap_eV": 0.0, "band_gap_with_spin_orbit_eV": 0.0, "magnetic_order": "antiferromagnetic", "kind_of_order_is_decided_in_this_method": false}, "notes_on_the_results": {"notes": ["The valence and conduction bands overlap, by at least 0.13 eV.", "The remaining notes are on the crystal's structure and ground state.", "The magnetic order is undecided, since the lowest states are too close to rank with confidence.", "Spin–orbit coupling takes the ground state's density of states at the Fermi level from 0.12 to 0.18 per eV per atom."]}, "run_times": {"this_property": ["HSE06 single point with band energies, 2 runs (16 atoms, 32 k-points, bands at 6 k-points, spin-polarised): 17 to 21 min each on 32 vCPUs (Intel Xeon).", "PBEsol+U single point, 3 runs (16 atoms, 6 k-points, spin-polarised): 23 s to 2.9 min each on 4 vCPUs (Intel Xeon), summing to 4.3 min.", "PBEsol+U search for the lowest filling of the orbitals (16 atoms, 6 k-points, spin-polarised, light settings): 3.8 min on 4 vCPUs (Intel Xeon).", "Together these used 20 vCPU-hours."]}}